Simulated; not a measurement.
{"material": "Ta2C", "space_group": "P-3m1 (164)", "method": "Plane-wave PAW DFT in our DFT code, on a perfect, fully ordered crystal, which may really be disordered, or stable only at another pressure or temperature. The main method, r²SCAN, relaxed it at 0 K within its space group, and searched its primitive cell for a lower electronic or magnetic state. Its Fermi surface is in r²SCAN, PBEsol, LAK (the meta-GGA of Lebeda, Aschebrock and Kümmel), HSE06 and r²SCAN with spin–orbit coupling, all from that structure and any moments, with no further search. Spin–orbit coupling is left out unless it's named. The interpolated bands were cut into sheets at a row of energies, for a thermal mean at 295 K, and Chambers's formula was summed over the electrons' semiclassical orbits on them, without magnetic breakdown. Except in any section on phonons, the scattering isn't calculated. Every state is assumed to have either the same mean free path λ or the same relaxation time, whose size then cancels from the weak-field Hall coefficient.", "definitions": "The Hall tensor R is that of E = (R B) × J, and is negative for electrons. Its mean is a third of its trace. The Hall density is 1/|eR|, from that mean, and counts the carriers only for a single round pocket. ρλ is the resistivity times an equal path, and its mean is that of the mean conductivity. The Hall mobility is the size of the mean R over the mean resistivity, so in an anisotropic metal it mixes directions. It's left out where the anisotropy is extreme, or puts it above the mobility for every choice of axes. The ballistic conductance is per area of the named plane. x lies along a, y in the plane of a and b, and z at right angles to both.", "tests": "Our tests, as shares of a Hall tensor's largest component (or of 0.5e-10 m³/C, if that is more), for assumed scattering: in the main method, finer meshes and sheets moved about 4,000 metals' tensors at 0 K by a median 0.3%, about one in 100 by over 10%, and the worst by 56%. Our own sum over the triangles stands in for the orbits where the usual sheets failed, where ρλ differs over tenfold between directions, or where the tensors at 0 and 295 K lie very far apart. In PBEsol, VASP with BoltzTraP2 repeated 131 cells of up to 8 atoms within a median 2.5% for equal paths and 5% for equal times, though a tenth were over about 20% off, and the worst 73%. The finer settings moved the mean transverse magnetoresistance at 100 T nm by a median 0.3% of itself and up to 20%, where it's over 0.001%. HSE06's k-mesh is twice as coarse as the others', and neither it nor the phonons' meshes were tested.", "lab_check": "Our Hall coefficients missed their lab check, which was fixed beforehand for equal paths. In 15 nonmagnetic compounds at room temperature, two of them silicides and none an aluminide, the main method's differed from the measured ones by a median 59%, with one sign wrong, and 5 of 14 elements' signs were wrong too. For equal times the compounds' differed by 57%, with no sign wrong. With the phonons' own scattering they differed by 39%, with no sign wrong, in the 14 that gave a value. Most of the measurements are of films or were read off figures, and three doubtful ones were left out. Other studies of three of our worst misses, which we looked for only afterwards, differ from those used by up to tenfold and lie nearer to ours, so these figures may overstate our errors up to twofold.", "with_the_phonons'_scattering": {"method": "The linearised Boltzmann equation was solved at 295 K, at each functional's own 0 K lattice and without spin–orbit coupling, with harmonic phonons and their couplings from density-functional perturbation theory. It leaves out thermal expansion, anharmonicity, defects and all other scattering. The mean free path is ρλ over the resistivity, averaged over three axes.", "by_method": {"r²SCAN": {"Hall_coefficient_1e-10_m3_C": {"field along a": -23.6, "field along c": -16.9, "mean": -21.3}, "resistivity_uohm_cm": {"along a": 14.8, "along c": 11.7, "mean": 13.6}, "mean_free_path_nm": 16.1, "Hall_mobility_cm2_V_s": 160.0, "cell_lengths_A": [3.11, 3.11, 4.942]}, "PBEsol": {"Hall_coefficient_1e-10_m3_C": {"field along a": -28.0, "field along c": -20.1, "mean": -25.4}, "resistivity_uohm_cm": {"along a": 15.5, "along c": 12.6, "mean": 14.4}, "mean_free_path_nm": 16.1, "Hall_mobility_cm2_V_s": 180.0, "cell_lengths_A": [3.095, 3.095, 4.921]}, "RPBE": {"Hall_coefficient_1e-10_m3_C": {"field along a": -26.8, "field along c": -19.1, "mean": -24.3}, "resistivity_uohm_cm": {"along a": 16.4, "along c": 13.0, "mean": 15.1}, "mean_free_path_nm": 15.3, "Hall_mobility_cm2_V_s": 160.0, "cell_lengths_A": [3.136, 3.136, 4.984]}}, "the_resistivity's_lab_check": "This method missed its lab check. At room temperature the main method differed from the measured phonon-limited resistivities of 10 compounds by a factor of 1.6 on average (7 too low). Studies of one compound can differ by 70%. It differed from 16 less certain values, most of which include defects' resistance, by a factor of 1.9 on average (15 too low)."}, "Hall_coefficient_at_295_K_for_assumed_scattering_1e-10_m3_C": {"r²SCAN": {"equal_mean_free_paths": {"field along a": -14.4, "field along c": -11.8, "mean": -13.5}, "equal_relaxation_times": {"field along a": -24.3, "field along c": -16.6, "mean": -21.7}}, "PBEsol": {"equal_mean_free_paths": {"field along a": -16.0, "field along c": -13.2, "mean": -15.1}, "equal_relaxation_times": {"field along a": -28.0, "field along c": -19.3, "mean": -25.1}}, "LAK": {"equal_mean_free_paths": {"field along a": -13.2, "field along c": -10.4, "mean": -12.3}, "equal_relaxation_times": {"field along a": -21.3, "field along c": -14.3, "mean": -19.0}}, "HSE06": {"equal_mean_free_paths": {"field along a": -13.7, "field along c": -11.0, "mean": -12.8}, "equal_relaxation_times": {"field along a": -22.4, "field along c": -15.3, "mean": -20.0}}, "r²SCAN with spin–orbit coupling": {"equal_mean_free_paths": {"field along a": -25.6, "field along c": -20.7, "mean": -24.0}, "equal_relaxation_times": {"field along a": -44.7, "field along c": -30.7, "mean": -40.0}}}, "its_mean_for_equal_paths": {"sign": "All 5 methods with a value have it negative, though they share that assumption.", "range_across_methods_1e-10_m3_C": 11.7, "as_percent_of_their_mean_size": 75.0}, "from_that_mean": {"r²SCAN": {"sign": "as of electrons", "Hall_density_1e22_per_cm3": 0.461, "Hall_density_per_atom": 0.0636, "Hall_mobility_for_each_nm_of_path_cm2_V_s": 6.16}, "PBEsol": {"sign": "as of electrons", "Hall_density_1e22_per_cm3": 0.415, "Hall_density_per_atom": 0.0572, "Hall_mobility_for_each_nm_of_path_cm2_V_s": 6.5}, "LAK": {"sign": "as of electrons", "Hall_density_1e22_per_cm3": 0.507, "Hall_density_per_atom": 0.07, "Hall_mobility_for_each_nm_of_path_cm2_V_s": 5.82}, "HSE06": {"sign": "as of electrons", "Hall_density_1e22_per_cm3": 0.488, "Hall_density_per_atom": 0.0674, "Hall_mobility_for_each_nm_of_path_cm2_V_s": 5.94}, "r²SCAN with spin–orbit coupling": {"sign": "as of electrons", "Hall_density_1e22_per_cm3": 0.261, "Hall_density_per_atom": 0.036, "Hall_mobility_for_each_nm_of_path_cm2_V_s": 7.84}}, "by_band_in_r²SCAN_for_equal_paths": {"about": "The bands near the Fermi level, upwards in energy, but for those with next to no part. Two that a screw axis sticks together on a face of the zone count as one.", "bands": [{"percent_of_the_conductivity": 3.4, "part_of_the_mean_Hall_coefficient_1e-10_m3_C": 0.925}, {"percent_of_the_conductivity": 26.7, "part_of_the_mean_Hall_coefficient_1e-10_m3_C": 3.24}, {"percent_of_the_conductivity": 69.9, "part_of_the_mean_Hall_coefficient_1e-10_m3_C": -17.7}]}, "magnetoresistance": {"about": "The rise of the resistivity in a field, in % and to no finer than 0.001, for equal paths. It depends only on the field times the path. A mean is over fields and currents along x, y and z. These values have no lab check.", "transverse_mean": {"r²SCAN": {"100 T nm": 1.8, "1000 T nm": 75.0}, "PBEsol": {"100 T nm": 2.1, "1000 T nm": 82.0}, "LAK": {"100 T nm": 1.6, "1000 T nm": 69.0}, "HSE06": {"100 T nm": 1.7, "1000 T nm": 72.0}, "r²SCAN with spin–orbit coupling": {"100 T nm": 1.8, "1000 T nm": 91.0}}, "longitudinal_mean": {"r²SCAN": {"100 T nm": 1.2, "1000 T nm": 41.0}, "PBEsol": {"100 T nm": 1.5, "1000 T nm": 43.0}, "LAK": {"100 T nm": 1.1, "1000 T nm": 38.0}, "HSE06": {"100 T nm": 1.2, "1000 T nm": 40.0}, "r²SCAN with spin–orbit coupling": {"100 T nm": 1.2, "1000 T nm": 46.0}}, "in_r²SCAN_at_100_T_nm": {"field along x": {"current along x": 1.3, "current along y": 2.3, "current along z": 1.6}, "field along y": {"current along x": 2.3, "current along y": 1.3, "current along z": 1.6}, "field along z": {"current along x": 1.4, "current along y": 1.4, "current along z": 1.1}}}, "Fermi_surface": {"r²SCAN": {"rho_lambda_1e-16_ohm_m2": {"along a": 23.5, "along c": 19.6, "mean": 22.0}, "mean_speed_1e5_m_s": 6.65, "ballistic_conductance_1e15_S_m2": {"(0001)": 0.367, "(10-10)": 0.331, "(11-20)": 0.328, "(10-11)": 0.347}}, "PBEsol": {"rho_lambda_1e-16_ohm_m2": {"along a": 24.6, "along c": 20.8, "mean": 23.2}, "mean_speed_1e5_m_s": 5.97, "ballistic_conductance_1e15_S_m2": {"(0001)": 0.347, "(10-10)": 0.314, "(11-20)": 0.311, "(10-11)": 0.33}}, "LAK": {"rho_lambda_1e-16_ohm_m2": {"along a": 22.6, "along c": 18.7, "mean": 21.1}, "mean_speed_1e5_m_s": 7.16, "ballistic_conductance_1e15_S_m2": {"(0001)": 0.382, "(10-10)": 0.344, "(11-20)": 0.341, "(10-11)": 0.36}}, "HSE06": {"rho_lambda_1e-16_ohm_m2": {"along a": 23.0, "along c": 19.0, "mean": 21.5}, "mean_speed_1e5_m_s": 7.77, "ballistic_conductance_1e15_S_m2": {"(0001)": 0.377, "(10-10)": 0.337, "(11-20)": 0.335, "(10-11)": 0.353}}, "r²SCAN with spin–orbit coupling": {"rho_lambda_1e-16_ohm_m2": {"along a": 34.3, "along c": 25.1, "mean": 30.6}, "mean_speed_1e5_m_s": 5.56, "ballistic_conductance_1e15_S_m2": {"(0001)": 0.276, "(10-10)": 0.228, "(11-20)": 0.227, "(10-11)": 0.249}}}, "at_0_K": {"Hall_coefficient_1e-10_m3_C": {"r²SCAN": {"equal_mean_free_paths": {"field along a": -14.6, "field along c": -11.9, "mean": -13.7}, "equal_relaxation_times": {"field along a": -24.3, "field along c": -16.7, "mean": -21.8}}}, "largest_change_of_a_component_with_finer_meshes_and_sheets_in_r²SCAN": {"equal_mean_free_paths": {"1e-10_m3_C": 0.022, "percent_of_the_largest_component": 0.2}, "equal_relaxation_times": {"1e-10_m3_C": 0.027, "percent_of_the_largest_component": 0.1}}}, "copper_calculated_likewise": {"Hall_coefficient_at_295_K_1e-10_m3_C": {"with_the_phonons'_scattering": {"r²SCAN": -0.399, "PBEsol": -0.389, "RPBE": -0.477}, "equal_mean_free_paths": {"r²SCAN": -0.357, "PBEsol": -0.358, "LAK": -0.35, "HSE06": -0.375}, "equal_relaxation_times": {"r²SCAN": -0.452, "PBEsol": -0.453, "LAK": -0.444, "HSE06": -0.472}}, "transverse_magnetoresistance_at_100_T_nm_percent": {"r²SCAN": 0.027, "PBEsol": 0.027, "LAK": 0.027, "HSE06": 0.028}}, "structure_in_r²SCAN": {"conventional_cell": {"lengths_A": [3.1102, 3.1102, 4.9423], "angles_deg": [90.0, 90.0, 120.0]}, "primitive_vectors_A": [[3.1102, 0.0, 0.0], [-1.5551, 2.6935, 0.0], [0.0, 0.0, 4.9423]], "fractional_sites": [["Ta", 0.3333, 0.6667, 0.2535], ["Ta", 0.6667, 0.3333, 0.7465], ["C", 0.0, 0.0, 0.0]]}, "run_times": ["r²SCAN relaxation of the crystal, with a search for lower electronic states, in our DFT code (3 atoms): 35 s on 32 vCPUs (AMD EPYC).", "r²SCAN Fermi sheets at 295 K, with their orbits in a magnetic field, in our DFT code (3 atoms): 181 s on 16 vCPUs (Intel Xeon).", "r²SCAN Fermi sheets at 0 K, with their orbits in a magnetic field, in our DFT code, 2 runs (3 atoms): 19 to 38 s each on 16 vCPUs (Intel Xeon).", "PBEsol Fermi sheets at 295 K, with their orbits in a magnetic field, in our DFT code (3 atoms): 88 s on 16 vCPUs (Intel Xeon).", "LAK Fermi sheets at 295 K, with their orbits in a magnetic field, in our DFT code (3 atoms): 164 s on 16 vCPUs (AMD EPYC 9755).", "HSE06 Fermi sheets at 295 K, with their orbits in a magnetic field, in our DFT code (3 atoms): 182 s on 16 vCPUs (AMD EPYC 9755).", "r²SCAN with spin–orbit coupling Fermi sheets at 295 K, with their orbits in a magnetic field, in our DFT code (3 atoms): 100 s on 16 vCPUs (Intel Xeon).", "r²SCAN phonons and their Hall coefficient, in our DFT code (3 atoms): 1,041 s on 32 vCPUs (AMD EPYC 9755).", "PBEsol relaxation of the crystal, with a search for lower electronic states, in our DFT code (3 atoms): 62 s on 32 vCPUs (AMD EPYC 9755).", "PBEsol phonons and their Hall coefficient, in our DFT code (3 atoms): 734 s on 32 vCPUs (Intel Xeon).", "RPBE relaxation of the crystal, with a search for lower electronic states, in our DFT code (3 atoms): 42 s on 32 vCPUs (AMD EPYC 9755).", "RPBE phonons and their Hall coefficient, in our DFT code (3 atoms): 1,005 s on 32 vCPUs (AMD EPYC 9755)."]}